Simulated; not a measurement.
{"formula": "Cs4GeBr6", "space_group": "R-3c", "property": "refractive index and optical absorption", "method": {"name": "r²SCAN+rVV10 by independent particles, moved to HSE06's gap, without excitons, local fields, phonons or spin–orbit coupling", "program": "dft", "known_error": "In our tests on 54 crystals with direct gaps over 1.2 eV, it missed the refractive index measured below the gap by 3% on average, while Abbe numbers were about a quarter too high, and absorption near the edge was often only half the measured."}, "notes": ["The onsets rest on HSE06's gap, which is too narrow in such halides, and leave out excitons, which lower a real edge and so take back part of that error. In our tests on five, that gap lay from 1.5 eV under the measured edge of absorption to 0.3 above it.", "The remaining notes are on the crystal's structure and ground state.", "The gap of a halide in r²SCAN+rVV10 is typically 25 to 35% too narrow, by our tests."], "structure": {"cell": {"a": 13.378, "c": 17.118}, "sites": [["Cs", "6a", 0, 0, 0.25], ["Cs", "18e", 0.3711, 0, 0.25], ["Ge", "6b", 0, 0, 0], ["Br", "36f", 0.0248, 0.1851, 0.4039]], "relaxed_in": "r²SCAN+rVV10", "starting_structure": "a guess, made by putting other elements into another crystal's structure, and relaxing or resizing it with learned potentials"}, "values": {"refractive_index_at_long_wavelengths": 1.83, "electronic_permittivity": 3.35, "refractive_index_at_589_nm": 1.89, "refractive_index_at_589_nm_by_polarisation": {"across c": 1.88, "along c": 1.89}, "birefringence_at_long_wavelengths": 0.01, "birefringence_at_589_nm": 0.01, "abbe_number": 20, "onset_of_direct_absorption_at_1_per_μm_eV": 4.37, "onset_above_band_gap_eV": 0.03, "onset_of_direct_absorption_at_10_per_μm_eV": 4.5, "direct_absorption_at_589_nm_per_μm": 0, "efficiency_of_an_ideal_solar_cell_0.5_μm_thick_by_direct_absorption_percent": 0.0}, "ground_state": {"method": "r²SCAN+rVV10", "program": "dft", "energy_above_hull_meV_per_atom": 18, "magnetic_order": "none"}, "notes_on_the_results": {"notes": ["Every transition is moved up by 0.59 eV, which makes the least direct gap 4.34 eV, as in HSE06. That is also its band gap.", "The transition across r²SCAN+rVV10's least direct gap, at Γ, is weak: its Kane energy 2|p|²/m is 0.65 eV, as a mean over polarisations (0.00 across c and 1.9 along c). The first transition at that point whose mean Kane energy is 1 eV or more lies 0.58 eV higher.", "Some polarisation reaches 1 per μm at 4.34 eV, and at 4.48 eV all of them do, a spread of 0.14 eV. By axis, it is first reached at 4.48 eV across c and 4.34 eV along c.", "Up to 11 eV, the mean ε₂, smoothed by 0.1 eV, has peaks of 4.8 at 4.7 eV, 6.3 at 6.1 eV and 3.4 at 8.3 eV."]}, "run_times": {"this_property": ["HSE06 single point (22 atoms, 2×2×2 k-mesh): 21 s on 32 vCPUs (Intel Xeon).", "r²SCAN+rVV10 single point with independent-particle optics (22 atoms, 3×3×3 k-mesh, 239 bands, k·p interpolation between the k-points): 2.1 min on 4 vCPUs (Intel Xeon).", "r²SCAN+rVV10 single point with independent-particle optics (22 atoms, 3×3×3 k-mesh, 1 k-point for the optics, 67 empty bands): 68 s on 4 vCPUs (Intel Xeon).", "Together these used 24 vCPU-minutes."]}}